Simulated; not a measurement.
{"formula": "YAgOS", "space_group": "Pcca", "property": "electric field gradients and quadrupole couplings", "method": {"name": "r²SCAN", "program": "dft", "known_error": "In our tests on 74 crystals, 83 quadrupole couplings of various elements lay typically 10% from the measured ones, and within 25% four times in five, though small ones can be far off."}, "notes": ["The gradients are for atoms at rest. Vzz is the tensor's principal value of largest size. A coupling is the size of eQVzz/h, for the isotope's tabulated quadrupole moment Q (Stone, IAEA, INDC(NDS)-0833, 2021).", "The remaining notes are on the crystal's structure and ground state.", "r²SCAN puts Cu's and Ag's filled d levels too high, so such a compound's gap is typically 0.6 to 1.1 eV too narrow, and can close."], "caution": "Some of these results are doubtful; see the notes after them.", "values": {"sites": {"Ag": {"Vzz_1e21_V_per_m2": -12.7, "asymmetry": 0.55}, "Y": {"Vzz_1e21_V_per_m2": 7.9, "asymmetry": 0.09}, "O": {"Vzz_1e21_V_per_m2": 0.92, "asymmetry": 0.87, "Vzz_axis": "at 63° to its shortest bond (to Y)", "isotope": "17O", "quadrupole_coupling_size_MHz": 0.568, "highest_NQR_line_MHz": 0.153}, "S": {"Vzz_1e21_V_per_m2": 6.6, "asymmetry": 0.76, "isotope": "33S", "quadrupole_coupling_size_MHz": 11.1, "highest_NQR_line_MHz": 6.05}}}, "structure": {"cell": {"a": 5.407, "b": 9.302, "c": 5.518}, "sites": [["Ag", "4d", 0.25, 0, 0.1329], ["Y", "4c", 0, 0.3796, 0.25], ["O", "4e", 0.25, 0.5, 0.001], ["S", "4c", 0, 0.787, 0.25]], "relaxed_in": "r²SCAN", "starting_structure": "a calculated one from the Open Quantum Materials Database"}, "ground_state": {"method": "r²SCAN", "program": "dft", "energy_above_hull_meV_per_atom": 52, "magnetic_order": "none"}, "notes_on_the_results": {"notes": ["By Löwdin's projections, O's p orbital along the axis of Vzz holds 1.67 electrons, and the two across it 1.66 each on average. These counts move charge from anions to cations, so they compare only between sites with like neighbours, and to about 0.03 electron. In our tests an imbalance of under 0.2 electron followed the gradient poorly.", "Where the asymmetry is near 1, Vzz's sign and axis say little."]}, "run_times": {"this_property": ["r²SCAN single point with electric field gradients (16 atoms, 150 k-points): 19 s on 4 vCPUs (AMD EPYC).", "r²SCAN single point (16 atoms, 150 k-points): 30 s on 4 vCPUs (AMD EPYC).", "Together these used 3.3 vCPU-minutes."]}}